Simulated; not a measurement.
{"formula": "Rb3TmY2Se6", "space_group": "C2/m", "property": "band gap", "method": {"name": "HSE06, without phonons or spin–orbit coupling", "program": "our DFT code", "known_error": "In our tests on six semiconductors with 4f electrons in the core, HSE06's gap was narrower than the measured one, mostly an edge of absorption, by 0.35 eV on average and by up to 0.6."}, "notes": ["HSE06's band edges were sought on its k-mesh, at points where the ground state's bands lie at or near their edges, and where its own levels pointed to a narrower gap. So a place that symmetry doesn't fix is usually taken from those bands, and is only rough.", "Real 4f levels can lie within the gap, and absorb light below it.", "Coordinates of k are in the reciprocal axes of the conventional cell.", "The remaining notes are on the crystal's structure and ground state.", "Tm is calculated as trivalent, with its 4f electrons held in the core, so their moment and levels are left out. Its PAW file is pslibrary's, regenerated with an added f projector that was set by agreement with VASP.", "Tm's empty 4f level may really lie below the conduction band, and narrow the gap."], "values": {"band_gap_eV": 2.76, "gap_type": "indirect", "valence_top_at": "Γ", "conduction_bottom_at": "zone-boundary point k = (0, 1, 0)", "least_direct_gap_eV": 3.29, "least_direct_gap_at": "near k = (0, 0.89, 0)"}, "structure": {"cell": {"a": 7.236, "b": 12.537, "c": 8.252, "beta": 107}, "sites": [["Rb", "2a", 0, 0, 0], ["Rb", "4g", 0, 0.3324, 0], ["Tm", "2d", 0, 0.5, 0.5], ["Y", "4h", 0, 0.1666, 0.5], ["Se", "4i", 0.2362, 0, 0.697], ["Se", "8j", 0.2303, 0.3353, 0.6966]], "relaxed_in": "r²SCAN+rVV10", "starting_structure": "a calculated one from the Alexandria database"}, "ground_state": {"method": "r²SCAN+rVV10", "program": "our DFT code", "energy_above_hull_meV_per_atom": 1, "band_gap_eV": 2.28, "magnetic_order_without_4f_moments": "none"}, "run_times": {"this_property": ["Our DFT code, HSE06 single point with band energies (12 atoms, 30 k-points, bands at 6 k-points): 3.1 min on 16 vCPUs (Intel Xeon)."]}}